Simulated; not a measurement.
{"formula": "Ba2ZrS4", "space_group": "I4/mmm", "property": "an insulator's gap by self-consistent GW, with excitons in the screening", "method": {"name": "QSGW with the vertex, starting from the crystal as relaxed in r²SCAN+rVV10", "program": "VASP 6.6.1; our DFT code", "as_run": ["QSGW with the vertex, by VASP on top of our DFT code's G₀W₀, on the structure that r²SCAN+rVV10 relaxed in our DFT code, without spin–orbit coupling or phonons. Starting from HSE06, the levels and orbitals are iterated in both G and the screening, first plainly and then with the attraction between electrons and holes in the screening."], "by_quantity": ["band gap, least direct gap: QSGW with the vertex"], "in_general": "Quasiparticle self-consistent GW, with a vertex that adds the attraction between electrons and holes to its screening, and so removes most of plain QSGW's excess. A like method missed measured gaps by 0.3 eV on average over 101 crystals (Großmann and colleagues, 2025). Spin–orbit coupling and phonons, which both narrow gaps, are left out. Our DFT code calculates the first step and VASP the further cycles. Our own scripts extrapolate the first step in plane waves and k-points, add the cycles' change, corrected for their coarse mesh, and interpolate onto denser bands.", "caveats": ["The vertex's step is from 16 k-points, with 22 filled bands and 28 empty ones. The numerical error is about ±0.20 eV, its largest part from the vertex's bands and cycles."]}, "notes": ["QSGW with the vertex, by VASP on top of our DFT code's G₀W₀, on the structure that r²SCAN+rVV10 relaxed in our DFT code, without spin–orbit coupling or phonons. Starting from HSE06, the levels and orbitals are iterated in both G and the screening, first plainly and then with the attraction between electrons and holes in the screening.", "The attraction between electrons and holes makes the electrons screen more strongly, and that is what narrows the gap."], "structure": {"cell": {"a": 4.959, "c": 15.761}, "sites": [["Ba", "4e", 0, 0, 0.3582], ["Zr", "2a", 0, 0, 0], ["S", "4c", 0, 0.5, 0], ["S", "4e", 0, 0, 0.1636]], "relaxed_in": "r²SCAN+rVV10", "starting_structure": "a calculated one from the Materials Project"}, "values": {"band_gap_by_QSGW_with_the_vertex_in_eV": 1.8, "least_direct_gap_by_QSGW_with_the_vertex_in_eV": 2.03}, "notes_on_the_results": {"notes": ["Band gap by QSGW with the vertex: 1.80 eV, indirect, from the zone-boundary point k = (0.5, 0.5, 0) to Γ. The least direct gap is 2.03 eV, at Γ. Here k is in the reciprocal axes of the conventional cell.", "Between the two edge states HSE06 gives a gap of 1.35 eV, one step of GW from it gives 1.87, QSGW gives 2.04 and QSGW with the vertex gives 1.80."], "on_the_method": {"uncertainty_of_the_calculation": {"band gap": "0.2 eV"}}}, "run_times": {"this_calculation": ["Our DFT code, G₀W₀@HSE06 quasiparticle energies with their ground state (7 atoms, 32 k-points, 468 bands, 100 eV screening cutoff): 44 s on 4 vCPUs (AMD EPYC).", "Our DFT code, G₀W₀@HSE06 quasiparticle energies with their ground state (7 atoms, 75 k-points, 468 bands, 100 eV screening cutoff): 54 s on 16 vCPUs (Intel Xeon).", "Our DFT code, G₀W₀@r²SCAN quasiparticle energies with their ground state, 3 runs (7 atoms, 16 k-points): from 18 s (468 bands, 100 eV screening cutoff) to 72 s (961 bands, 165 eV screening cutoff) on 4 vCPUs (Intel Xeon), summing to 2.0 min.", "Our DFT code, G₀W₀@r²SCAN quasiparticle energies with their ground state (7 atoms, 16 k-points, 1,873 bands, 260 eV screening cutoff): 59 s on 16 vCPUs (Intel Xeon).", "Our DFT code, r²SCAN+rVV10 single point with band energies (7 atoms, 147 k-points, bands at 13 k-points): 8 s on 4 vCPUs (Intel Xeon)."]}}